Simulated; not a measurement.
{"formula": "Ca2ZnO3", "space_group": "Cmc2_1", "property": "point defect", "of": {"defect": "Fe on Zn's site"}, "method": {"name": "r²SCAN supercell at one k-point, searched from several starting structures in PBEsol, relaxed in VASP, given its energies by single points in our DFT code, corrected for its size, and set against HSE06's band edges", "program": "VASP 6.6.1 for the supercells' structures, with our DFT code for their energies, our DFT code for the band edges and the permittivity, and pydefect 0.10.1 for the correction", "known_error": "Twenty-nine levels of Ti to Cu, nearly all in tetrahedral semiconductors, were 0.2 eV from measured ones on average, but both in gaps of over 3.5 eV were 0.8 too high; formation energies were 0.5 eV off for Schottky and Frenkel pairs, nearly all in halides, and a like calculation of neutral oxygen vacancies was 0.8 eV off. All those tests but the oxygen vacancies' had VASP's energies for the supercells, and not our DFT code's. The cells weren't relaxed again in our DFT code, which would usually change the energies only slightly. A capture's relaxation and emission peak are more sensitive to that."}, "notes": ["Charges from +2 to −2 were calculated, in a supercell of 72 atoms whose images lie 9.7 Å apart. There, at one mean-value k-point, away from Γ, VASP relaxed 32 defect structures with PBEsol, and then, with r²SCAN, the best at each charge that the defect held. A relaxation stops, often at its first step in the second functional, once it is predicted to gain under 4 meV more in the first or 8 meV in the second, and that gain is counted. One that runs out of steps may have up to 50 meV left. The size correction (after Kumagai and Oba) uses a static permittivity of 7.1 to 13.7 by axis.", "The remaining notes are on the crystal's structure and ground state.", "The gap in r²SCAN is typically 20 to 30% too narrow, by our tests."], "caution": "Some of these results are doubtful; see the notes after them.", "structure": {"cell": {"a": 11.246, "b": 6.483, "c": 4.83}, "sites": [["Ca", "8b", 0.1601, 0.1772, 0], ["Zn", "4a", 0, 0.3382, 0.4701], ["O", "4a", 0, 0.3683, 0.051], ["O", "8b", 0.1536, 0.1766, 0.5095]], "relaxed_in": "r²SCAN", "starting_structure": "a calculated one from the Alexandria database"}, "values": {"host_band_gap_eV": 4.07, "stable_charges": [2, 1, 0], "further_charges_may_be_stable": true, "transition_levels": [{"charges": "+2/+1", "above_valence_band_eV": 0.71, "below_conduction_band_eV": 3.36}, {"charges": "+1/0", "above_valence_band_eV": 3.15, "below_conduction_band_eV": 0.92}], "formation_energy_with_fermi_level_at_valence_band_top_eV": {"+2": -3.36, "+1": -2.66, "0": 0.49}, "formation_energy_with_fermi_level_in_mid_gap_eV": -0.62, "growth_for_these_energies": {"favours_the_defect": "most", "chemical_potentials_from_elements_at_0_K_eV": {"Fe": 0.0, "Zn": -0.3}, "in_equilibrium_with": ["the phases into which the crystal would decompose, in its place", "elemental Fe", "solid CaO from the Materials Project", "solid ZnO from the Materials Project", "solid Ca₂Fe₂O₅ from the Materials Project"]}, "unpaired_electrons": {"+2": 4, "+1": 5, "0": 4}, "capture_of_a_carrier": {"charge_before": 0, "captures": "hole", "zero_phonon_line_eV": 3.15, "relaxation_energy_eV": 1.08, "mean_phonon_energy_meV": 60, "huang_rhys_factor": 18.0, "classical_barrier_to_nonradiative_capture_eV": 0.98, "emission_peak_if_radiative_eV": 2.07, "emission_width_at_300_K_eV": 0.66}}, "ground_state": {"method": "r²SCAN", "program": "our DFT code", "energy_above_hull_meV_per_atom": 100, "magnetic_order": "none"}, "notes_on_the_results": {"notes": ["Aligned by the mean electrostatic potential, HSE06's valence-band top lies 0.79 eV below r²SCAN's, and its conduction-band bottom 0.32 eV above r²SCAN's, whose gap is 2.96 eV with the supercell's settings. Unless it is said below, a deep level stays put while those edges move, so its depth changes by that edge's shift.", "The formation energies and levels are from single points in our DFT code with r²SCAN, at the same k-point, on the structures that VASP relaxed: the perfect cell's and the defect's at charges of +2, +1, 0 and −1. The elements' energies are our DFT code's too, as the chemical potentials are. The structures, the spins, the orbitals that decide which states count and the relaxation that follows a capture are VASP's. So are r²SCAN's own gap and band edges above, and the energy by which the perfect crystal traps a carrier, which therefore compares only roughly with the energies here. Any other structure's energy is VASP's, plus the two codes' difference at the nearest of those charges.", "At a charge of 0, with four unpaired electrons and 92% of the atoms' spin on one Fe, it has 4 O at 1.92 to 2.12 Å, where Zn had 4 O at 1.94 to 2.03 Å. At a charge of +1, with five unpaired electrons and 84% of the atoms' spin on one Fe, it has 4 O at 1.86 to 1.93 Å, where Zn had 4 O at 1.94 to 2.03 Å. At a charge of +2, with four unpaired electrons and 86% of the atoms' spin on one Fe, it has 5 O at 1.84 to 1.94 Å, where Zn had 4 O at 1.94 to 2.03 Å, and one O atom has moved 0.7 Å towards the defect's site.", "These energies put the crystal 100 meV per atom above its competing phases of other formulas, so it is taken as level with them, which narrows the chemical potentials' range or fixes them.", "At a charge of 0 the defect can capture a hole from the valence-band top, which frees 3.15 eV. The atoms then move, by 1.7 amu^½ Å in mass-weighted distance, and give 1.08 eV to phonons, so the emission peaks at 2.07 eV. Of that relaxation, 0.36 eV is the correction for the cell's size, mostly for the ions' polarisation beyond it. The motion and its forces are only those within the cell. By the forces that set off that motion, the phonons' mean energy is 60 meV, and so the Huang–Rhys factor is 18. That makes the band 0.60 eV wide at half its height in the cold, and 0.66 eV at 300 K. The two states' parabolas cross 0.98 eV up, which is the classical barrier to capture without light. Any error in HSE06's gap passes into these energies. Stiff modes rule the phonons' mean energy, so the Huang–Rhys factor is a lower bound. This isn't the light of a transition within Fe's own d or f shells, which wasn't calculated. The hole is taken from its band's edge, though by this method it first traps itself in this crystal, by 0.57 eV, which would lower the zero-phonon line by as much. In our tests in GaN, this method's emission peaks were 0.15 to 0.9 eV too low.", "Where Fe has a partly filled d or f shell, its levels are less sure, since r²SCAN misplaces such a shell. At a charge of −1 a state with five unpaired electrons lay lowest in PBEsol, but had some of its charge in a band. So the one that was kept, with one unpaired electron, may be an excited state, and that charge more stable than it seems.", "With the Fermi level at the valence-band top, the formation energy is 5.73 eV at a charge of −1. By these runs that charge is never stable, and in a larger cell the defect may not keep it.", "O₂ is taken as no richer than at 1000 K and 1 bar, and all else is at 0 K. With the Fermi level less than 2.66 eV above the valence-band top its energy is below zero, so it would form until it had pushed the Fermi level back. No growth is in equilibrium with so unstable a crystal. Its own atoms' chemical potentials are on average 0.10 eV higher than those that are used, and one element's may be many times that, which would shift the formation energies, but not the levels.", "The level (+2/+1) lies inside r²SCAN's own valence band, and would leave the gap if it moved with that edge to HSE06's. By this method, the last hole at a charge of +2 is bound hardly more deeply, if at all, than one that traps itself in the perfect crystal, which gains 0.57 eV with its self-interaction avoided. So it may belong or pass to the host, and that charge may not be stable. An electron that might trap itself beside it wasn't sought. Only the nearest neighbours are listed, so longer bonds may be left out. HSE06 often makes so wide a gap too narrow, by a few tenths of an eV or, in the widest, by over 2 eV, so levels may lie further from one edge or both than is given, and one just inside the true gap may be missed. The edges' error also passes into the formation energies of charged states, and of those with a shallow or localised carrier.", "Another form of this crystal is 2 meV per atom lower, so this one may be unstable to a distortion that this supercell can't hold."]}, "run_times": {"this_property": ["Our DFT code, r²SCAN single point (12 atoms, 48 k-points): 9 s on 4 vCPUs (AMD EPYC).", "Our DFT code, HSE06 single point with band energies (12 atoms, 48 k-points, bands at 1 k-point): 50 s on 16 vCPUs (AMD EPYC).", "Our DFT code, r²SCAN single point with band energies (12 atoms, 150 k-points, bands at 4 k-points): 14 s on 4 vCPUs (AMD EPYC).", "Our DFT code, r²SCAN DFPT Γ-point phonons, permittivity and Born charges with their ground state (12 atoms, 48 k-points, further k-points of its own for the field's response): 32 s on 16 vCPUs (AMD EPYC).", "pydefect, finite-size charge corrections, 34 runs: 2 to 4 s each on 4 vCPUs, summing to 89 s.", "Our DFT code, r²SCAN single point, 5 runs (72 atoms, 1 k-point): from 54 s to 3.8 min (spin-polarised, charged cell) on 4 vCPUs (Intel Xeon), summing to 11 min.", "Its runs, timed or not, include those on the perfect crystal, and any on an element, but not those behind its hull of competing phases."]}}